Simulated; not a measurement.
{"formula": "HfRuIr2", "space_group": "P4/mmm", "property": "plasma frequency and Fermi velocity", "method": {"name": "r²SCAN", "program": "The DFT code and BoltzTraP2 26.3.1", "known_error": "In our tests on 28 metals, its plasma frequencies missed the measured ones by 13% in the median and were mostly too high, most of all in the magnets Fe and FeSn, at 1.7 and 2.6 times the measured."}, "notes": ["BoltzTraP2 interpolated the bands from 1950 irreducible k-points. The sums over the Fermi surface are at 300 K, without spin–orbit coupling. The plasma frequency is Drude's, unscreened. All electrons are taken to have one mean free path λ, which isn't calculated. Correlations that make electrons heavier are left out."], "structure": {"cell": {"a": 3.941, "c": 3.927}, "sites": [["Hf", "1a", 0, 0, 0], ["Ru", "1c", 0.5, 0.5, 0], ["Ir", "2e", 0, 0.5, 0.5]], "relaxed_in": "r²SCAN", "starting_structure": "a calculated one from the Alexandria database"}, "values": {"plasma_frequency_eV": 6.72, "rms_fermi_velocity_1e5_m_per_s": 5.13, "resistivity_times_mean_free_path_1e-16_ohm_m2": 6.19, "lowest_plasma_frequency_eV": 6.66, "highest_plasma_frequency_eV": 6.75, "resistivity_times_mean_free_path_along_best_axis_1e-16_ohm_m2": 6.08, "resistivity_times_mean_free_path_along_worst_axis_1e-16_ohm_m2": 6.41}, "ground_state": {"method": "r²SCAN", "program": "dft", "energy_above_hull_meV_per_atom": 62, "magnetic_order": "none"}, "notes_on_the_results": {"notes": ["The plasma frequency is 6.75 eV in the ab plane and 6.66 along c, with a root mean square of 6.72. On their own k-mesh, these sums have 1.00 states per eV and atom at the Fermi level.", "The resistivity times λ is 6.08 × 10⁻¹⁶ Ω m² in the ab plane and 6.41 along c, with a harmonic mean of 6.19."]}, "run_times": {"this_property": ["r²SCAN single point with band energies, 6 runs (4 atoms, 686 k-points): from 12 s (bands at 765 k-points) to 16 s (bands at 320 k-points) on 4 vCPUs, summing to 86 s.", "r²SCAN single point with band energies (4 atoms, 686 k-points, bands at 1,950 k-points): 10 s on 16 vCPUs (AMD EPYC).", "BoltzTraP2, band interpolation and Boltzmann transport, 4 runs (4 atoms, 7 bands): from 8 s (128 irreducible k-points) to 41 s (1,950 irreducible k-points) on 4 vCPUs (AMD EPYC), summing to 70 s.", "Together these used 13 vCPU-minutes."]}}